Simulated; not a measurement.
{"material": "amorphous SiO₂/largely crystalline HfO₂ with an oxide layer of 75% Sc and 25% Y", "family": "dipole layers between amorphous silica and largely crystalline hafnia", "design": {"dopant": "Y", "codopant": "Sc", "share": 75}, "added_cations_1e14_per_cm2": {"Sc": 5.44, "Y": 1.81}, "method": "Learned potentials made this structure. NEP89 quenched the two films, and PET-MAD relaxed them, and then, with every mass set to 25 u, melted the middle of the stack at 5000 K, held it at 3200 K for 4.5 ps, cooled it to 1400 K in 9 ps and then to 100 K, and relaxed it. r²SCAN at 500 eV (PAW, Γ point, dipole correction) then relaxed it for up to 12 steps, towards 0.12 eV/Å. Atoms tagged 0 stayed where the potentials put them, and those tagged 2 moved as one body. The undoped stacks' and crystalline oxides' values were calculated beforehand in the DFT code, with the same PAW files. A threshold shift is the vacuum step of a blank, which is the same stack with a layer of HfO₂, less this stack's.", "check_against_measurements": "This method missed its check: for six elements, differences between mean shifts were 0.32 V off, where 0.25 was allowed and predicting no change gives 0.44. That supports a large change's direction, and not its size. The other quantities are unchecked. Measured with Sc alone, in other stacks: −0.05 V for a whole film of its oxide, with fixed charge taken out (Adachi et al., ECS Transactions 11(4), 157, 2007). Measured with Y alone, in other stacks: −0.14 V for 0.1 nm of its oxide, and −0.22 V for 0.7 nm (Zheng et al., IEEE Transactions on Electron Devices, 2022).", "limits": "There is no silicon channel, gate metal or fixed charge, and the layer was put at the interface by hand. The potentials have no explicit long-range electrostatics. PET-MAD's energies favour large dipoles more than r²SCAN's do, so it probably exaggerates differences between layers. The slab's free faces can set its gap. The melt's height is fixed by an assumed volume for each oxide, which the added thickness mostly repeats.", "note": "This is one small glass. Its step scatters from glass to glass by 0.6 to 1.2 V, depending on the layer, so only the mean of many is a prediction. A state's shares are as the DFT code divides it among the atoms, and another division would give other shares.", "zero_of_the_shifts": "The blank only adds HfO₂ to HfO₂, which should shift nothing, yet its vacuum step lies 0.26 ± 0.05 V from that of the stack with no layer, for an unknown cause. So the zero of these shifts is unsure by about that much, and those from the blank were mostly more negative than the measured ones. This layer's mean shift is negative from the blank and positive from the stack with no layer, so the calculation doesn't show which way it moves a threshold.", "threshold_shift_of_all_cells_V": {"mean": -0.136, "standard_error": 0.066, "cells": 128, "mean_from_the_stack_with_no_layer": 0.129}, "r2SCAN": {"vacuum_step_hafnia_less_silica_eV": -2.645, "slab_gap_eV": 3.132, "highest_filled_state_shares": {"O": 0.95, "Si": 0.04, "Hf": 0.0, "Sc": 0.01, "Y": 0.0}, "lowest_empty_state_shares": {"O": 0.4, "Si": 0.0, "Hf": 0.6, "Sc": 0.0, "Y": 0.0}, "threshold_shift_V": 0.816, "largest_force_left_eV_per_angstrom": 0.313, "dopants": {"Sc": {"effective_coordination_number": 4.47, "oxygen_bond_angstrom": 2.043, "share_of_its_oxygens_on_Si": 0.45, "share_of_its_oxygens_on_Hf": 0.66}, "Y": {"effective_coordination_number": 5.03, "oxygen_bond_angstrom": 2.235, "share_of_its_oxygens_on_Si": 0.73, "share_of_its_oxygens_on_Hf": 0.36}}, "Si_O_Si_bridges": 41, "oxygens_on_one_Si": 14, "O_O_bonds": 0}, "structure_from_the_learned_potentials": {"cell_angstrom": [10.5, 10.5, 29.0], "elements": "O O Si O O Si O O O O Si Si O Si O O Si Si Si O Si O O O Si Si O O O O Si Si O O O O Si O O O O O Si O Si Si O Si O O O O Si O O O O O O O O Si O Si Si Si O O Si O O O O O Hf O O O O O O Hf Hf Hf Hf O Hf Hf O O O O O O O Hf O Hf O O O O O O Hf O Hf Hf O O Hf O Hf O O O O O Hf Hf Hf O O Hf O O O Hf O O O Hf Hf O O Hf O O O O Hf Hf O O Sc Sc O O O O O Sc O O Sc O O Y Sc Sc O O Y O", "tags": "10011100110111100111001010010100011010000001010000110001011001111111010121122121211112211111222221211221122211222122111111112222111221221211222211111111111111111111", "positions_angstrom": [[2.4, 7.855, 10.697], [4.109, 6.675, 7.545], [1.584, 4.051, 8.068], [6.186, 10.102, 12.457], [7.563, 5.36, 11.08], [10.311, 9.68, 11.849], [2.352, 7.379, 5.792], [8.678, 5.124, 7.685], [3.797, 2.04, 10.061], [8.944, 3.36, 9.743], [1.629, 8.667, 6.512], [5.743, 6.572, 13.182], [0.058, 1.745, 14.25], [1.676, 8.897, 9.72], [5.05, 10.212, 10.2], [1.655, 8.47, 8.138], [7.398, 9.168, 8.601], [5.064, 0.377, 13.337], [6.497, 0.063, 10.9], [7.221, 9.645, 16.169], [3.836, 0.393, 6.37], [2.869, 3.189, 7.6], [1.355, 6.859, 14.28], [0.127, 3.354, 7.904], [0.436, 5.574, 13.709], [7.943, 5.652, 6.321], [7.91, 9.407, 5.501], [0.206, 9.27, 10.326], [6.96, 10.434, 7.681], [3.151, 4.116, 18.654], [5.672, 6.67, 7.965], [6.789, 10.482, 6.06], [5.194, 10.15, 5.82], [2.44, 10.329, 9.865], [6.669, 3.022, 15.653], [5.534, 3.272, 6.726], [8.741, 7.551, 13.37], [0.074, 8.82, 6.024], [6.182, 8.06, 8.66], [6.534, 6.389, 6.633], [7.602, 4.289, 5.449], [2.514, 9.981, 6.118], [3.943, 3.288, 6.37], [1.063, 9.634, 12.917], [9.007, 8.393, 6.227], [10.044, 2.053, 12.717], [3.984, 0.674, 7.975], [2.973, 6.073, 6.539], [8.116, 2.613, 7.352], [3.692, 1.853, 5.616], [1.702, 4.243, 9.747], [3.171, 3.741, 11.922], [9.042, 3.619, 8.2], [3.614, 4.779, 5.716], [7.008, 1.477, 5.416], [5.272, 6.485, 11.584], [8.846, 6.849, 5.674], [9.279, 8.162, 14.83], [5.768, 5.141, 13.93], [8.65, 8.45, 7.825], [5.913, 5.393, 8.933], [3.836, 0.515, 9.535], [6.836, 1.592, 10.795], [1.635, 3.96, 11.348], [4.361, 2.846, 11.285], [6.077, 5.434, 10.584], [7.138, 7.392, 13.387], [5.547, 3.896, 10.984], [7.038, 2.917, 6.186], [7.598, 9.629, 10.128], [1.665, 5.462, 7.29], [9.458, 6.113, 13.316], [0.497, 6.048, 23.578], [0.8, 2.652, 11.827], [5.064, 4.453, 19.292], [8.137, 7.789, 21.569], [5.417, 0.794, 21.764], [8.846, 1.607, 17.044], [8.182, 2.538, 23.524], [3.16, 9.928, 19.088], [0.492, 2.548, 23.583], [8.915, 0.854, 19.014], [10.175, 7.748, 19.052], [10.17, 3.006, 16.175], [3.075, 7.853, 19.027], [0.49, 9.551, 23.584], [6.89, 4.289, 23.151], [7.981, 7.952, 16.44], [7.882, 7.958, 18.512], [3.607, 10.181, 13.4], [9.868, 7.328, 17.133], [9.424, 9.483, 19.901], [8.138, 4.287, 21.566], [8.182, 9.534, 23.53], [5.417, 4.294, 21.761], [1.64, 7.799, 23.155], [0.167, 0.796, 21.767], [1.83, 0.133, 17.69], [2.887, 7.805, 21.568], [4.799, 1.879, 12.538], [6.722, 6.524, 16.044], [8.137, 0.786, 21.571], [5.417, 7.797, 21.763], [0.33, 0.781, 18.704], [4.85, 0.706, 19.156], [0.165, 7.799, 21.768], [4.302, 2.545, 22.05], [6.888, 7.79, 23.154], [5.205, 5.124, 17.432], [1.217, 1.752, 16.45], [1.638, 0.799, 23.158], [8.187, 6.033, 23.524], [9.553, 2.543, 22.052], [0.239, 4.449, 14.862], [5.741, 2.542, 23.578], [2.933, 9.55, 23.528], [6.756, 3.529, 18.528], [6.81, 5.696, 19.791], [8.364, 4.376, 19.396], [6.585, 7.665, 19.929], [6.974, 4.591, 16.683], [0.902, 3.903, 17.595], [6.702, 0.735, 18.417], [2.72, 3.164, 16.79], [2.888, 4.297, 21.565], [2.938, 6.049, 23.519], [2.935, 2.552, 23.527], [9.555, 6.043, 22.052], [8.858, 4.464, 17.361], [1.642, 9.755, 15.807], [3.113, 2.142, 14.969], [9.551, 9.546, 22.056], [6.886, 0.789, 23.155], [9.277, 2.637, 19.899], [5.744, 6.043, 23.575], [4.305, 6.046, 22.046], [4.425, 6.402, 19.905], [0.167, 4.294, 21.767], [9.602, 5.926, 19.908], [5.304, 9.23, 19.852], [1.642, 4.296, 23.153], [4.3, 9.546, 22.054], [5.74, 9.542, 23.582], [2.888, 0.803, 21.572], [0.682, 8.027, 15.773], [4.474, 6.336, 15.86], [8.793, 3.017, 12.837], [4.516, 7.343, 13.964], [5.619, 0.923, 14.735], [4.705, 2.513, 20.001], [1.515, 6.562, 19.389], [7.754, 3.325, 11.205], [1.146, 5.195, 12.295], [3.502, 4.599, 15.627], [1.458, 4.617, 19.435], [3.622, 1.455, 17.667], [9.664, 0.655, 11.969], [4.867, 3.21, 14.348], [1.856, 0.708, 14.411], [6.939, 1.035, 16.339], [9.195, 8.579, 12.254], [1.243, 8.677, 18.15], [2.771, 8.176, 12.743], [3.616, 7.492, 17.214]]}, "structure_after_r2SCAN": {"cell_angstrom": [10.5, 10.5, 29.0], "elements": "O O Si O O Si O O O O Si Si O Si O O Si Si Si O Si O O O Si Si O O O O Si Si O O O O Si O O O O O Si O Si Si O Si O O O O Si O O O O O O O O Si O Si Si Si O O Si O O O O O Hf O O O O O O Hf Hf Hf Hf O Hf Hf O O O O O O O Hf O Hf O O O O O O Hf O Hf Hf O O Hf O Hf O O O O O Hf Hf Hf O O Hf O O O Hf O O O Hf Hf O O Hf O O O O Hf Hf O O Sc Sc O O O O O Sc O O Sc O O Y Sc Sc O O Y O", "tags": "10011100110111100111001010010100011010000001010000110001011001111111010121122121211112211111222221211221122211222122111111112222111221221211222211111111111111111111", "positions_angstrom": [[2.337, 7.857, 10.655], [4.109, 6.675, 7.545], [1.584, 4.051, 8.068], [6.148, 10.072, 12.44], [7.604, 5.332, 11.059], [10.236, 9.735, 11.75], [2.352, 7.379, 5.792], [8.678, 5.124, 7.685], [3.777, 2.039, 10.018], [8.956, 3.317, 9.739], [1.629, 8.667, 6.512], [5.77, 6.63, 13.225], [-0.009, 1.732, 14.155], [1.627, 8.916, 9.692], [4.986, 10.185, 10.207], [1.655, 8.47, 8.138], [7.398, 9.168, 8.601], [4.988, 0.332, 13.285], [6.44, 0.045, 10.88], [7.492, 9.761, 16.048], [3.836, 0.393, 6.37], [2.869, 3.189, 7.6], [1.38, 6.921, 14.188], [0.127, 3.354, 7.904], [0.489, 5.646, 13.585], [7.943, 5.652, 6.321], [7.91, 9.407, 5.501], [0.144, 9.297, 10.247], [6.96, 10.434, 7.681], [2.919, 4.249, 18.469], [5.672, 6.67, 7.965], [6.789, 10.482, 6.06], [5.194, 10.15, 5.82], [2.388, 10.35, 9.864], [6.663, 3.011, 15.224], [5.534, 3.272, 6.726], [8.806, 7.602, 13.291], [0.074, 8.82, 6.024], [6.182, 8.06, 8.66], [6.534, 6.389, 6.633], [7.602, 4.289, 5.449], [2.514, 9.981, 6.118], [3.943, 3.288, 6.37], [0.984, 9.68, 12.813], [9.007, 8.393, 6.227], [10.033, 2.091, 12.629], [3.984, 0.674, 7.975], [2.973, 6.073, 6.539], [8.116, 2.613, 7.352], [3.692, 1.853, 5.616], [1.748, 4.244, 9.733], [3.229, 3.722, 11.908], [9.042, 3.619, 8.2], [3.614, 4.779, 5.716], [7.008, 1.477, 5.416], [5.359, 6.459, 11.632], [8.846, 6.849, 5.674], [9.362, 8.165, 14.721], [5.77, 5.254, 14.138], [8.65, 8.45, 7.825], [5.913, 5.393, 8.933], [3.792, 0.502, 9.519], [6.725, 1.59, 10.777], [1.693, 3.979, 11.323], [4.401, 2.809, 11.225], [6.121, 5.43, 10.576], [7.198, 7.379, 13.514], [5.567, 3.902, 11.013], [7.038, 2.917, 6.186], [7.572, 9.647, 10.126], [1.665, 5.462, 7.29], [9.532, 6.19, 13.128], [0.257, 6.142, 23.261], [0.837, 2.696, 11.827], [4.907, 4.49, 18.9], [7.897, 7.884, 21.253], [5.177, 0.888, 21.448], [8.773, 1.718, 16.844], [7.941, 2.632, 23.207], [3.142, 9.883, 18.821], [0.252, 2.642, 23.266], [8.796, 0.958, 18.751], [9.946, 7.828, 18.857], [10.04, 3.078, 15.932], [2.774, 7.843, 18.757], [0.25, 9.645, 23.268], [6.649, 4.383, 22.834], [7.924, 7.95, 16.209], [7.812, 8.022, 18.293], [3.518, 10.175, 13.286], [9.79, 7.293, 16.969], [9.227, 9.605, 19.647], [7.897, 4.381, 21.249], [7.941, 9.628, 23.213], [5.176, 4.388, 21.444], [1.399, 7.894, 22.839], [-0.074, 0.89, 21.45], [1.731, 0.276, 17.549], [2.647, 7.899, 21.252], [4.768, 1.829, 12.486], [6.331, 6.735, 16.231], [7.897, 0.88, 21.254], [5.176, 7.891, 21.446], [0.228, 0.914, 18.568], [4.769, 0.792, 18.912], [-0.076, 7.893, 21.452], [4.061, 2.639, 21.734], [6.648, 7.884, 22.837], [4.818, 4.702, 16.874], [1.121, 1.873, 16.318], [1.397, 0.893, 22.842], [7.946, 6.128, 23.208], [9.312, 2.637, 21.736], [0.245, 4.484, 14.665], [5.5, 2.636, 23.261], [2.692, 9.644, 23.212], [6.594, 3.607, 18.098], [6.593, 5.733, 19.394], [8.171, 4.461, 18.957], [6.408, 7.736, 19.601], [6.748, 4.668, 16.191], [0.677, 4.003, 17.42], [6.575, 0.876, 18.132], [2.57, 3.328, 16.593], [2.648, 4.391, 21.248], [2.698, 6.143, 23.203], [2.695, 2.646, 23.21], [9.314, 6.137, 21.735], [8.626, 4.605, 16.926], [1.605, 9.821, 15.72], [3.055, 2.138, 14.88], [9.31, 9.64, 21.739], [6.646, 0.883, 22.839], [9.081, 2.771, 19.605], [5.504, 6.137, 23.258], [4.064, 6.14, 21.73], [4.256, 6.518, 19.519], [-0.074, 4.388, 21.45], [9.361, 5.984, 19.632], [5.381, 9.42, 19.626], [1.402, 4.39, 22.837], [4.06, 9.64, 21.737], [5.499, 9.636, 23.265], [2.647, 0.897, 21.255], [0.791, 8.005, 15.813], [4.133, 6.315, 15.628], [8.796, 3.069, 12.786], [4.491, 7.419, 13.868], [5.452, 0.816, 14.723], [4.6, 2.636, 19.715], [1.255, 6.612, 19.227], [7.737, 3.29, 11.163], [1.248, 5.265, 12.204], [3.074, 4.698, 15.175], [1.203, 4.649, 19.248], [3.456, 1.572, 17.534], [9.626, 0.731, 11.83], [4.665, 3.258, 14.172], [1.796, 0.709, 14.281], [6.9, 1.111, 16.1], [9.101, 8.659, 12.162], [1.012, 8.83, 18.051], [2.684, 8.193, 12.668], [2.985, 7.376, 16.868]]}, "run_times": ["melt and quench of 2 cells with the learned potential PET-MAD, 64 runs (164 atoms): 3,015 to 5,520 s each on 4 vCPUs (AMD EPYC, Intel Xeon).", "r²SCAN relaxation, 128 runs (164 atoms): 101 to 997 s each on 16 vCPUs (AMD EPYC, Intel Xeon).", "HSE06 single point, 4 runs (164 atoms): 421 to 898 s each on 16 vCPUs (AMD EPYC, Intel Xeon)."]}